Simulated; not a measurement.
{"formula": "NaSr2PuO6", "space_group": "P2_1/c", "property": "refractive index and optical absorption", "method": {"name": "r²SCAN by independent particles, moved to HSE06's gap, without excitons, local fields, phonons or spin–orbit coupling", "program": "dft", "known_error": "We have no test on magnets, and in our tests on 54 other crystals with direct gaps over 1.2 eV, it missed the refractive index measured below the gap by 3% on average."}, "notes": ["In a magnet one shift for all transitions is crude, and those within an ion's own shell, which colour many such crystals, are missing. With Pu, spin–orbit coupling could lower the edge by anything from almost nothing to about 1.2 eV, and no value from this spectrum is corrected for that. If p, d or f levels of Pu form a band edge, spin–orbit coupling mixes them, which can brighten a weak or forbidden transition, though not one that parity forbids. r²SCAN misplaces the f levels of Pu, so the transitions from or to them are unreliable.", "Spin–orbit coupling, which is left out, splits a partly filled f shell, and may change the gap and this spectrum markedly.", "The onsets share the error of HSE06's gap. We have no test on such magnets, and in our tests on four magnetic dioxides of actinides HSE06 missed the measured gap by 0.3 eV on average.", "Coordinates of k are in the reciprocal axes of the conventional cell.", "The remaining notes are on the crystal's structure and ground state.", "A partly filled 5f shell has several states in r²SCAN, and a calculation can end in one that is up to 0.1 eV per atom above the lowest, with another gap and another ranking of the magnetic orders.", "r²SCAN puts the filled 5f levels of plutonium too high and the empty ones too low, so the real gap may be much wider than r²SCAN's, as it was by 1.5 to 2 eV in our tests of three dioxides.", "With spin–orbit coupling a gap in r²SCAN is usually too narrow, so it needn't be nearer the real one than the gap without.", "r²SCAN can choose the wrong magnetic order, or give one to a crystal that really has none."], "caution": "The crystal's structure or ground state is in some doubt; see the notes after the results.", "structure": {"cell": {"a": 5.857, "b": 6.051, "c": 10.084, "beta": 124.8}, "sites": [["Na", "2a", 0, 0, 0], ["Sr", "4e", 0.2324, 0.0535, 0.7463], ["Pu", "2d", 0.5, 0, 0.5], ["O", "4e", 0.1791, 0.1816, 0.4561], ["O", "4e", 0.2629, 0.7283, 0.4402], ["O", "4e", 0.3713, 0.0409, 0.2714]], "relaxed_in": "r²SCAN", "starting_structure": "a calculated one from the Alexandria database"}, "values": {"refractive_index_at_long_wavelengths": 2.04, "electronic_permittivity": 4.14, "refractive_index_at_589_nm": 2.12, "refractive_index_at_589_nm_by_polarisation": {"at 9° from c": 2.1, "along b": 2.12, "nearly perpendicular to the bc plane": 2.13}, "birefringence_at_long_wavelengths": 0.019, "birefringence_at_589_nm": 0.022, "abbe_number": 16, "onset_of_direct_absorption_at_1_per_μm_eV": 3.62, "onset_above_band_gap_eV": 0.2, "onset_of_direct_absorption_at_10_per_μm_eV": 3.74, "direct_absorption_at_589_nm_per_μm": 0, "efficiency_of_an_ideal_solar_cell_0.5_μm_thick_by_direct_absorption_percent": 0.8}, "ground_state": {"method": "r²SCAN", "program": "dft", "energy_above_hull_meV_per_atom": 0, "magnetic_order": "ferromagnetic", "kind_of_order_is_decided_in_this_method": false}, "notes_on_the_results": {"notes": ["Every transition is moved up by 1.20 eV, which makes the least direct gap 3.53 eV, as in HSE06. The band gap in HSE06 is 3.42 eV, and without a phonon or the flip of a spin nothing is absorbed between the two.", "The transition across r²SCAN's least direct gap, at the zone-boundary point k = (0.5, 0, 0), is forbidden or nearly so: its Kane energy 2|p|²/m is under 0.01 eV. The first transition at that point whose mean Kane energy is 1 eV or more lies 2.57 eV higher.", "The polarisations' onsets lie close together: their spread, from where one reaches 1 per μm to where all do, is 0.03 eV.", "Up to 11 eV, the mean ε₂, smoothed by 0.1 eV, has peaks of 4.7 at 4.3 eV, 1.6 at 5.4 eV, 5.9 at 6.4 eV and 5.3 at 7.1 eV.", "The remaining notes are on the crystal's structure and ground state.", "The ground state's moments on plutonium are the spins alone, without the orbital moments that spin–orbit coupling brings. The real moments on plutonium, and their order, may be quite different, or they may vanish.", "The magnetic order is undecided, since the lowest states are too close to rank with confidence.", "The gap depends on the order: in r²SCAN and on the same k-points, another state, with opposed spins and no net moment, has a gap that is 0.08 eV wider."]}, "run_times": {"this_property": ["HSE06 single point with band energies, 2 runs (20 atoms, 24 k-points, bands at 5 k-points, spin-polarised): 5.7 to 11 min each on 16 vCPUs (Intel Xeon).", "PBEsol+U single point, 2 runs (20 atoms, 8 k-points, spin-polarised): 19 to 22 s each on 4 vCPUs (Intel Xeon).", "PBEsol+U search for the lowest filling of the orbitals (20 atoms, 8 k-points, spin-polarised, light settings): 2.0 min on 4 vCPUs (Intel Xeon).", "r²SCAN single point with independent-particle optics, 2 runs (20 atoms, 160 k-points, spin-polarised): 49 s (1 k-point for the optics, 74 empty bands) and 9.8 min (106 empty bands, k·p interpolation between the k-points) on 16 vCPUs (AMD EPYC).", "Together these used 7.5 vCPU-hours."]}}